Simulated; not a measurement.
{"formula": "MgIn2HfO6", "space_group": "R3", "property": "large polarons", "method": {"name": "r²SCAN, by Fröhlich's model and Feynman's solution of it, from the band masses, the Born charges and the vibrations at Γ", "program": "dft", "known_error": "In our tests on six simple semiconductors and halides, the electrons' coupling lay within 20% of the value that follows from measurements in five (listed by Devreese, arXiv:cond-mat/0004497) and was half of it in CuCl (whose measured phonon we took from memory), and holes, edges of d or f bands and compounds of Pb, Bi or Po weren't tested."}, "notes": ["Spin–orbit coupling is left out. Where an edge is made of the levels of In or Hf, other than s levels, it can change that carrier's mass severalfold, and the other values change with the mass.", "Masses are in electron masses, at the polar phonons' energy from each band edge, and α is the Fröhlich coupling. The model leaves out short-range forces, which can trap a carrier whatever its α.", "Here k is in the reciprocal vectors of the cell that is given.", "The remaining notes are on the crystal's structure and ground state.", "The gap in r²SCAN is typically 20 to 30% too narrow, by our tests."], "caution": "Some of these results are doubtful; see the notes after them.", "values": {"electron_frohlich_coupling": 1.39, "electron_polaron_binding_meV": 104, "electron_polaron_mass_m_e": 0.44, "hole_frohlich_coupling": 5.25, "hole_polaron_binding_meV": 417, "hole_polaron_mass_m_e": 22, "mean_longitudinal_polar_phonon_meV": 73}, "structure": {"cell": {"a": 5.39, "c": 14.407}, "sites": [["Mg", "3a", 0, 0, 0], ["In", "3a", 0, 0, 0.2149], ["In", "3a", 0, 0, 0.7115], ["Hf", "3a", 0, 0, 0.5001], ["O", "9b", 0.0167, 0.7124, 0.6015], ["O", "9b", 0.0225, 0.3748, 0.7693]], "relaxed_in": "r²SCAN", "starting_structure": "a calculated one from the Alexandria database"}, "ground_state": {"method": "r²SCAN", "program": "dft", "energy_above_hull_meV_per_atom": 59, "magnetic_order": "none"}, "notes_on_the_results": {"notes": ["ε∞ is 4.06 and ε₀ is 13.6, and 1/ε∞ − 1/ε₀, as a mean over directions, is 0.173. The longitudinal polar modes that screen most lie between 46 and 84 meV.", "Electrons, at Γ: the conductivity mass is 0.34, and α uses ⟨√m⟩² = 0.34. Summed over the polar modes, α is 1.39, and with a mean phonon of 73 meV the length √(ħ/2mω) is 12.3 Å. The polaron is bound by 104 meV, and its mass is 0.44.", "Holes, at a point near k = (0, 0, 0.43): the conductivity mass is 4.4, and α uses ⟨√m⟩² = 4.9. Summed over the polar modes, α is 5.25, and with a mean phonon of 73 meV the length √(ħ/2mω) is 3.3 Å. The polaron is bound by 417 meV, and its mass is 22. So heavy a carrier, with so short a length, may really be a small polaron, which this model doesn't describe."]}, "run_times": {"this_property": ["r²SCAN DFPT Γ-point phonons, permittivity and Born charges with their ground state (10 atoms, 98 k-points, further k-points of its own for the field's response): 28 s on 16 vCPUs (Intel Xeon).", "r²SCAN single point with band energies, 2 runs (10 atoms, 98 k-points): 22 s (bands at 77 k-points) and 29 s (bands at 133 k-points) on 4 vCPUs (Intel Xeon).", "Together these used 11 vCPU-minutes."]}}